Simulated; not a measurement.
{"formula": "CeNbO4Cl", "space_group": "C2/m", "property": "spin–orbit splittings at the band edges", "method": {"name": "r²SCAN with spin–orbit coupling", "program": "dft", "known_error": "In our tests on 11 semiconductors with no atom heavier than tellurium, r²SCAN's split-off energies were typically 5% under the measured ones (in Carrier and Wei, arXiv:cond-mat/0403409), while its gaps are usually too narrow, and its spin splittings have had only one test against measurement (Sakano et al., arXiv:1205.3005)."}, "notes": ["The bands, and so the gap, were made self-consistent with spin–orbit coupling, with no atom moved.", "The crystal has an inversion, which with time reversal keeps every level twofold, so no band's spins are split.", "Coordinates of k are in the reciprocal axes of the conventional cell.", "The remaining notes are on the crystal's structure and ground state.", "The gap in r²SCAN is typically 20 to 30% too narrow, by our tests."], "values": {"r²SCAN_gap_without_the_coupling_eV": 1.6, "r²SCAN_gap_with_the_coupling_eV": 1.5, "valence_top_at": "Γ", "conduction_bottom_at": "zone-boundary point k = (0, 0, 0.5)", "valence_spin_splitting_meV": 0, "valence_spin_splitting_coefficient_α_eV_Å": 0, "conduction_spin_splitting_meV": 0, "conduction_spin_splitting_coefficient_α_eV_Å": 0}, "structure": {"cell": {"a": 10.602, "b": 7.237, "c": 6.943, "beta": 109.14}, "sites": [["Ce", "4i", 0.232, 0, 0.1248], ["Nb", "4i", 0.3671, 0, 0.7402], ["O", "4i", 0.3064, 0, 0.4625], ["O", "4i", 0.4487, 0, 0.1702], ["O", "8j", 0.2084, 0.3051, 0.1596], ["Cl", "4i", 0.0047, 0, 0.7655]], "relaxed_in": "r²SCAN", "starting_structure": "a calculated one from the Alexandria database"}, "ground_state": {"method": "r²SCAN", "program": "dft", "energy_above_hull_meV_per_atom": 60, "magnetic_order": "none"}, "notes_on_the_results": {"notes": ["Without the coupling, the conduction edge at the zone-boundary point k = (0, 0, 0.5) has three levels within 108 meV. With it, the second pair of levels there lies 112 meV higher than the first, and the third 154 meV higher. The closest fit to one threefold level has a split-off energy of 103 meV. That doesn't count as a value, since they may be unrelated f levels of Ce.", "Without the coupling, the valence edge isn't a threefold level that lies clear of the other bands, so it gets no split-off energy."]}, "run_times": {"this_property": ["r²SCAN+SOC single point with band energies (14 atoms, 48 k-points, with a search for the band edges over many further k-points): 32 s on 16 vCPUs (Intel Xeon)."]}}